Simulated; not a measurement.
{"formula": "Zr5FeSn3", "space_group": "P6_3/mcm", "property": "magnetocrystalline anisotropy and orbital moments", "method": {"name": "r²SCAN with spin–orbit coupling, in the projected form, by second variation, summed by tetrahedra, without the spins' canting", "program": "dft", "known_error": "On 20 ferromagnetic metals in our tests, given their measured structures and orders, it had the measured easy direction for 16 and the anisotropy constant within a factor of two for 10, but another order can reverse its sign. r²SCAN has no unique form for spins that can tilt. On 60 random magnets with small cells, in the DFT code but with smearing, older PAW data and coarser k-meshes, the spin–orbit part in its multicollinear form, which we trust less, differed from the projected form's by a median of 21%, and had the other sign for 6."}, "notes": ["The anisotropy is for 0 K, and includes the dipolar energy. We haven't tested the orbital moments against measurements.", "An element's sites are numbered as they come in the structure.", "The remaining notes are on the crystal's structure and ground state.", "r²SCAN puts the magnetic metals Cr, Fe and Co too low in energy beside many of their compounds, so one that has been made can seem unstable, most of all where that element is among its competing phases.", "r²SCAN can give a metal moments that are too large, or that the real one lacks, and can choose the wrong order."], "values": {"anisotropy_constant_MJ_per_m3": -0.098, "anisotropy_energy_meV_per_magnetic_atom": -0.12, "easy_plane_at_right_angles_to": "c", "direction_is_clear_of_the_k_point_error": true, "spin_magnetisation_T": 0.07, "orbital_moments_μB": {"spins along c": {"Zr1": -0.003, "Zr2": -0.012, "Fe": 0.047}, "spins along a": {"Zr1": -0.001, "Zr2": -0.013, "Fe": 0.047}}}, "structure": {"cell": {"a": 8.67, "c": 5.869}, "sites": [["Zr", "4d", "1/3", "2/3", 0], ["Zr", "6g", 0.2582, 0, 0.25], ["Fe", "2b", 0, 0, 0], ["Sn", "6g", 0.6122, 0, 0.25]], "relaxed_in": "r²SCAN", "starting_structure": "a guess, made by putting other elements into a known structure and scaling its cell"}, "ground_state": {"method": "r²SCAN", "program": "dft", "energy_above_hull_meV_per_atom": 26, "magnetic_order": "ferromagnetic"}, "notes_on_the_results": {"notes": ["Spin–orbit coupling is added to the collinear state by second variation. In r²SCAN the spin moments within atomic spheres are Zr2 −0.24, Fe 2.40, Sn 0.05 μB.", "The spins lie in the plane at right angles to c. Along c they cost 0.117 meV per magnetic atom more, so K = −0.098 MJ/m³, to within about 0.007 from the k-points and how they are summed.", "In meV per magnetic atom, the energy along a less that along c is made of −0.133 from spin–orbit coupling in second variation with smearing, −0.016 from removing the smearing and +0.032 from the dipolar fields between the atoms (without a sample's shape). Half the change in each element's spin–orbit energy is Zr −0.082, Fe −0.087, Sn +0.020. That splits what two elements cause together equally between them, and would add up to the first part if second order were exact.", "Orbital moments are means over a site's atoms, projected on orthogonalised (Löwdin) atomic orbitals, in second variation, and positive where parallel to the atom's spin.", "The anisotropy field 2|K|/M would be 3.56 T, but no field, magnetic hardness or energy product is given as a value where μ₀M is under 0.2 T.", "The dipolar part is summed over the spin density of the run without spin–orbit coupling. It leaves out each atom's field on itself, taking an atom to be all the points that lie nearest to it. With touching spheres as the atoms, it would be +0.033 meV per magnetic atom, in place of +0.032.", "In its projected form, r²SCAN sees the spin density only along the direction that is being tested, so a tilt of the spins away from that direction has no exchange field. Symmetry lets the spins cant when they lie along some of these directions. The projected form leaves out the energy of that canting, which can exceed the whole anisotropy, and reverse its sign.", "The finest k-mesh has 1,400 points. The directions' energies are summed on it by tetrahedra, which have no smearing but converge more slowly with the k-mesh. The density, the spin and orbital moments and the elements' shares have a Gaussian smearing of 0.1 eV. The PAW data and the cutoff, of 561 eV, are the defaults of the DFT code."]}, "run_times": {"this_property": ["r²SCAN single point (18 atoms, 175 k-points, spin-polarised): 76 s on 8 vCPUs (Intel Xeon).", "NumPy and SciPy, dipolar sum over the spin density: 21 s on 8 vCPUs (Intel Xeon).", "r²SCAN single point with force-theorem magnetic anisotropy, continued from the converged state (18 atoms, 175 k-points, 1,400-point k-mesh for the non-self-consistent bands, spin-polarised): 8.4 min on 8 vCPUs (Intel Xeon).", "Together these used 80 vCPU-minutes."]}}